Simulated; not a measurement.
{"formula": "MoSi2", "space_group": "P6_222", "property": "a dopant's or impurity's charge states, levels and formation energy", "of": {"defect": "Cl on Si's site"}, "series": ["Guests on Si's site in MoSi2 (P6_222)", "Cl on Si's site in different crystals"], "results": {"r²SCAN": {"method": {"name": "r²SCAN supercell at one k-point, searched from several starting structures in PBEsol, corrected for its size, and set against HSE06's band edges, with the energies of the states that are stable or nearly so from a larger supercell of 162 atoms at four k-points", "program": "VASP 6.6.1 for the supercells and the alignment of the band edges, and our DFT code for the host's permittivities, gap in HSE06 and competing phases, with our own scripts for the search, the relaxations and the size correction", "known_error": "As it's run here, against 16 measured levels of s and p elements on a site (12 in Si or Ge), this method was 0.09 eV off on average, or 7% of the gap (34% at worst), where guessing mid-gap is 31% off. That passed our mark. It gave no value for 2 more. For impurities of all sorts it missed our pass mark in Ge, since it lacked over a fifth of the levels and it often mistook the change from one guest to another: 29 levels were 24% of the gap off on average, and mostly too high. The tests of the method as it's run here weren't blind: the calculation, and our rules for which values count, were refined after results on those cases had been seen, though nothing was fitted to them. Formation energies were checked only for 8 interstitial 3d metals in Si, and were 0.43 eV (16%) from measured ones on average, and mostly too low.", "formation_energies": "They are VASP's, all lowered by 0.03 eV, which is our DFT code's difference from it on single points at a charge of −1, each with its own elements. That is because VASP's PAW files here are lighter."}, "values": {"host_band_gap_in_HSE06_eV": 0.54, "stable_charges": [0, -1, -3], "further_charges_may_be_stable": true, "transition_levels": [{"charges": "0/-1", "above_valence_band_eV": null, "below_conduction_band_eV": null}, {"charges": "-1/-3", "above_valence_band_eV": 0.37, "below_conduction_band_eV": 0.16}], "formation_energy_with_fermi_level_at_valence_band_top_eV": {"0": null, "-1": 5.82, "-3": 6.57}, "formation_energy_with_fermi_level_in_mid_gap_eV": 5.55, "growth_for_these_energies": {"favours_the_defect": "most", "chemical_potentials_from_elements_at_0_K_eV": {"Cl": -1.68, "Si": -0.49}, "in_equilibrium_with": ["solid Mo₅Si₃ from the Materials Project", "solid SiCl₄ from the Materials Project"]}}, "bader_charges": {"method": "Bader's partition of r²SCAN's density in our DFT code, on VASP's structures and spins, in units of e. They are usually much smaller than formal charges.", "doubt": "For this defect, or for many in silicon, our DFT code warned of the partition, or left some electrons in basins without a nucleus. So all these charges may be far off.", "by_the_cell's_charge": {"−1": {"guest": -0.77, "atom_that_it_replaces": -0.09, "nearest_neighbours": [{"element": "Mo", "count": 4, "mean_charge": 0.26, "in_the_perfect_crystal": 0.18}, {"element": "Si", "count": 6, "mean_charge": -0.07, "in_the_perfect_crystal": -0.09}]}, "−3": {"guest": -0.81, "atom_that_it_replaces": -0.09, "nearest_neighbours": [{"element": "Mo", "count": 4, "mean_charge": 0.19, "in_the_perfect_crystal": 0.18}, {"element": "Si", "count": 4, "mean_charge": -0.07, "in_the_perfect_crystal": -0.09}]}}}, "second_code": {"method": "Our DFT code repeated the stable states in r²SCAN as single points on VASP's structures and spins, with its own PAW files and its own energies of the elements. It then searched each for a lower electronic state, with the spin free and the atoms held. The structures, the band edges, any change in a larger supercell and any hydrogen-like estimate are taken from the first calculation, so those aren't checked.", "formation_energy_from_the_elements_in_mid_gap": {"VASP_eV": 4.39, "dft_eV": 4.36, "difference_as_percent": -0.7}, "search_by_charge": {"−1": "It found no state more than 0.05 eV lower.", "−3": "It found no state more than 0.05 eV lower."}}}, "HSE06": {"method": {"name": "HSE06 supercell at one k-point, with the atoms relaxed from where r²SCAN left them after a search in PBEsol, and corrected for its size, with r²SCAN's changes of energy in a larger supercell of 162 atoms at four k-points", "program": "Our DFT code, after the semilocal runs in VASP 6.6.1, with our own scripts for the search, the relaxations and the size correction", "known_error": "As it's run here, against 18 measured levels of s and p elements on a site (13 in Si or Ge), this method was 0.08 eV off on average, or 9% of the gap (36% at worst), and mostly too high, where guessing mid-gap is 32% off. That passed our mark. For impurities of all sorts it missed our pass mark in Ge, since it lacked over a fifth of the levels and it often mistook the change from one guest to another: 30 levels were 24% of the gap off on average, and mostly too high. The tests of the method as it's run here weren't blind: the calculation, and our rules for which values count, were refined after results on those cases had been seen, though nothing was fitted to them."}, "values": {"host_band_gap_eV": 0.54, "stable_charges": null, "transition_levels": [{"charges": "-1/-3", "above_valence_band_eV": null, "below_conduction_band_eV": null}]}}, "DD-RSH-CAM": {"method": {"name": "DD-RSH-CAM supercell at one k-point, with the atoms relaxed from where r²SCAN left them after a search in PBEsol, and corrected for its size, with r²SCAN's changes of energy in a larger supercell of 162 atoms at four k-points", "program": "Our DFT code, after the semilocal runs in VASP 6.6.1, with our own scripts for the search, the relaxations and the size correction", "known_error": "As it's run here, against 16 measured levels of s and p elements on a site (13 in Si or Ge), this method was 0.10 eV off on average, or 10% of the gap (42% at worst), and mostly too high, where guessing mid-gap is 31% off. That passed our mark. It gave no value for 2 more. For impurities of all sorts it missed our pass mark in Ge, since it lacked over a fifth of the levels and it often mistook the change from one guest to another: 30 levels were 23% of the gap off on average, and mostly too high. The tests of the method as it's run here weren't blind: the calculation, and our rules for which values count, were refined after results on those cases had been seen, though nothing was fitted to them."}, "values": {"host_band_gap_eV": 0.36, "stable_charges": null, "transition_levels": [{"charges": "0/-1", "above_valence_band_eV": null, "below_conduction_band_eV": null}, {"charges": "-1/-3", "above_valence_band_eV": null, "below_conduction_band_eV": null}]}}}, "agreement": "This defect has settled charges or levels only in r²SCAN, so no other functional confirms them.", "formation_energy_from_the_elements_in_mid_gap": {"about": "The guest comes from its element at 0 K, and any atom that it replaces returns to its own, so no compound limits their chemical potentials. The Fermi level is in the middle of HSE06's gap, and each method has its own lowest charge there. The elements have r²SCAN's structures and magnetic orders in each method, but for weak moments and moves worth under 0.05 eV, and any change that r²SCAN found in a larger supercell is added in each. Unless it's noted otherwise, the r²SCAN and rev-vdW-DF2 values are VASP's, shifted by our DFT code's difference from it on single points in r²SCAN. The HSE06 value comes from the same code and supercells as its levels, with no dispersion forces. The rev-vdW-DF2 value comes from single points in VASP on r²SCAN's structures and spins, at each charge within 0.5 eV of the lowest in r²SCAN. HSE06's and rev-vdW-DF2's formation energies haven't been checked against measurements. The charge in mid-gap is −1 in r²SCAN, −3 in rev-vdW-DF2.", "r²SCAN": {"program": "VASP, shifted towards our DFT code", "charge": -1, "energy_eV": 4.36}, "HSE06": {"no_value": "It isn't settled in this method."}, "rev-vdW-DF2": {"program": "VASP, shifted towards our DFT code", "charge": -3, "energy_eV": 3.68}, "agreement": {"on_the_sign": "they agree", "spread_eV": 0.68, "spread_as_percent_of_the_mean_size": 17}}, "explaining_quantities": {"about": "These are for the first supercell, and the charges that came out stable, except those whose energy is only an estimate. Each functional relaxes from the last one's structure, and stops once it's predicted to gain under 8 meV more (16 in r²SCAN, after its first step), so distances may be a few hundredths of an Å off its own minimum, or still the last one's. One k-point can split bonds that should be equal, by as much as 6% for a soft centre in a narrow gap, and so a splitting of that size doesn't show a real distortion. A guest's move off its site may be false too. Orbitals are Kohn–Sham ones at the supercell's one k-point, which misses the band edges, and count from that functional's own valence-band top with no correction for the cell's charge, so they aren't transition levels. The nearest atoms needn't all be bonded.", "host_band_edges_on_r²SCAN's_structure_with_the_mean_potentials_aligned": {"r²SCAN": {"valence_band_top_eV": 0.0, "conduction_band_bottom_eV": 0.16}, "HSE06": {"valence_band_top_eV": -0.21, "conduction_band_bottom_eV": 0.32}}, "host_static_permittivity_in_r²SCAN_principal_values": [47.0, 55.0, 55.0], "r²SCAN": {"moments_and_shares": "within VASP's atomic spheres", "nearest_atoms_of_the_replaced_atom_Å": {"Si": [2.54, 2.56, 2.6, 2.66, 2.68, 3.14, 3.15], "Mo": [2.56, 2.57, 2.63, 2.64, 2.67]}, "by_charge": {"-1": {"nearest_atoms_Å": {"Mo": [2.44, 2.49, 2.8, 2.84, 3.06], "Si": [2.46, 2.6, 2.62, 2.82, 2.87, 2.97, 2.98]}, "guest_off_its_site_Å": 0.31, "largest_move_of_a_host_atom_Å": 0.17, "the_cell's_moment_μB": 0, "highest_filled_orbital": {"eV": -0.31, "percent_on_the_guest": 4}, "lowest_empty_orbital": {"eV": 0.25, "percent_on_the_guest": 5}}, "-3": {"nearest_atoms_Å": {"Mo": [2.37, 2.81, 2.82, 2.84, 3.02], "Si": [2.48, 2.49, 2.68, 2.69, 2.92, 3.0, 3.01]}, "guest_off_its_site_Å": 0.32, "largest_move_of_a_host_atom_Å": 0.19, "the_cell's_moment_μB": 0, "highest_filled_orbital": {"eV": -0.14, "percent_on_the_guest": 4}, "lowest_empty_orbital": {"eV": 0.49, "percent_on_the_guest": 4}}}}, "HSE06": {"moments_and_shares": "Hirshfeld's and Voronoi's, in our DFT code", "nearest_atoms_of_the_replaced_atom_Å": {"Si": [2.54, 2.56, 2.6, 2.66, 2.68, 3.14, 3.15], "Mo": [2.56, 2.57, 2.63, 2.64, 2.67]}, "by_charge": {"+1": {"is_settled": false, "nearest_atoms_Å": {"Mo": [2.38, 2.43, 2.57, 2.99, 3.01], "Si": [2.55, 2.56, 2.75, 2.79, 2.85, 2.89, 3.18]}, "guest_off_its_site_Å": 0.33, "largest_move_of_a_host_atom_Å": 0.22, "the_cell's_moment_μB": 0, "highest_filled_orbital": {"eV": -0.42, "percent_on_the_guest": 1}, "lowest_empty_orbital": {"eV": 0.49, "percent_on_the_guest": 6}}, "-1": {"is_settled": false, "nearest_atoms_Å": {"Mo": [2.42, 2.46, 2.83, 2.86, 3.1], "Si": [2.44, 2.59, 2.62, 2.82, 2.86, 2.96, 2.97]}, "guest_off_its_site_Å": 0.34, "largest_move_of_a_host_atom_Å": 0.17, "the_cell's_moment_μB": 0, "highest_filled_orbital": {"eV": -0.36, "percent_on_the_guest": 3}, "lowest_empty_orbital": {"eV": 0.64, "percent_on_the_guest": 5}}, "-3": {"is_settled": false, "nearest_atoms_Å": {"Mo": [2.35, 2.82, 2.84, 2.86, 3.04], "Si": [2.47, 2.47, 2.67, 2.68, 2.92, 2.98, 3.0]}, "guest_off_its_site_Å": 0.34, "largest_move_of_a_host_atom_Å": 0.2, "the_cell's_moment_μB": 0, "highest_filled_orbital": {"eV": -0.19, "percent_on_the_guest": 4}, "lowest_empty_orbital": {"eV": 0.87, "percent_on_the_guest": 3}}}}, "DD-RSH-CAM": {"moments_and_shares": "Hirshfeld's and Voronoi's, in our DFT code", "nearest_atoms_of_the_replaced_atom_Å": {"Si": [2.54, 2.56, 2.6, 2.66, 2.68, 3.14, 3.15], "Mo": [2.56, 2.57, 2.63, 2.64, 2.67]}, "by_charge": {"-1": {"is_settled": false, "nearest_atoms_Å": {"Mo": [2.43, 2.47, 2.81, 2.85, 3.07], "Si": [2.45, 2.59, 2.62, 2.81, 2.85, 2.96, 2.98]}, "guest_off_its_site_Å": 0.32, "largest_move_of_a_host_atom_Å": 0.17, "the_cell's_moment_μB": 0, "highest_filled_orbital": {"eV": -0.34, "percent_on_the_guest": 4}, "lowest_empty_orbital": {"eV": 0.43, "percent_on_the_guest": 5}}, "-3": {"is_settled": false, "nearest_atoms_Å": {"Mo": [2.36, 2.81, 2.82, 2.84, 3.02], "Si": [2.47, 2.48, 2.67, 2.67, 2.91, 2.99, 3.0]}, "guest_off_its_site_Å": 0.33, "largest_move_of_a_host_atom_Å": 0.19, "the_cell's_moment_μB": 0, "highest_filled_orbital": {"eV": -0.18, "percent_on_the_guest": 4}, "lowest_empty_orbital": {"eV": 0.66, "percent_on_the_guest": 3}}}}}, "structure": {"host": {"relaxed_in": "r²SCAN", "relaxed_by": "our DFT code", "cell": {"a": 4.584, "c": 6.577}, "sites": [["Mo", "3c", 0.5, 0, 0], ["Si", "6i", 0.1639, 0.3278, 0]], "starting_structure": "a calculated one from the Materials Project"}, "defect_in_r²SCAN": {"supercell_vectors_Å": [[0.0, -7.94, -6.577], [0.0, -7.94, 6.577], [-9.168, 0.0, -6.577]], "the_16_nearest_atoms_from_the_guest_by_charge_Å": {"-1": [["Mo", 2.23, -0.99, 0.04], ["Si", -0.04, -2.46, -0.01], ["Mo", -2.28, -0.98, -0.03], ["Si", 1.09, -0.34, -2.34], ["Si", -1.17, -0.35, 2.32], ["Mo", 1.15, 1.02, 2.34], ["Si", 2.23, 1.72, 0.02], ["Mo", -1.23, 1.03, -2.35], ["Si", -2.3, 1.71, -0.03], ["Si", 1.08, -1.64, 2.22], ["Si", -1.13, -1.64, -2.22], ["Mo", -0.04, 3.06, 0.0], ["Si", 1.09, 2.28, -2.18], ["Si", -1.15, 2.28, 2.18], ["Mo", 1.14, -2.97, -2.17], ["Mo", -1.2, -2.97, 2.17]], "-3": [["Mo", -2.12, -1.05, -0.15], ["Si", -0.95, -0.43, 2.25], ["Si", 0.22, -2.48, -0.09], ["Si", -2.1, 1.66, -0.12], ["Si", 1.31, -0.42, -2.31], ["Mo", -1.0, 0.97, -2.44], ["Mo", 1.35, 0.94, 2.29], ["Mo", 2.6, -1.13, -0.14], ["Si", 2.44, 1.59, -0.08], ["Si", -0.91, -1.71, -2.28], ["Si", 1.33, -1.7, 2.09], ["Mo", 0.18, 3.01, -0.09], ["Si", -0.94, 2.23, 2.1], ["Si", 1.31, 2.21, -2.26], ["Mo", -0.98, -3.05, 2.08], ["Mo", -3.22, 0.92, 2.11]]}}}, "notes": {"on all the methods": ["Charges from +3 to −3 were calculated, in a supercell of 72 atoms whose images lie 10.3 Å apart. There, at one mean-value k-point, away from Γ, VASP relaxed 98 defect structures with PBEsol, and then, with r²SCAN, the best at each charge that the defect held. A relaxation stops, often at its first step in the second functional, once it is predicted to gain under 4 meV more in the first or 8 meV in the second (16 after its first step), and that gain is counted. One that runs out of steps may have up to 50 meV left. The size correction (after Kumagai and Oba) uses a static permittivity of 47 to 55 by axis. That permittivity may not be converged. Of the structures in PBEsol, 52 began from random distortions, at charges of +1, 0, −1, −2 and −3. Where PBEsol left other forms near the best there, the lowest few were relaxed in r²SCAN too. That stage found no clearly lower state that is counted. Since the first supercell's size can decide between close structures, one more of them, at a charge of −1, was relaxed in r²SCAN in a larger one too. No clearly lower state came of that.", "Only the nearest neighbours are listed, so longer bonds may be left out.", "Every value leaves out spin–orbit coupling, which in r²SCAN hardly changes the host's gap.", "The host was relaxed with its symmetry kept. On a coarser k-mesh that both codes took, VASP's gap with the supercell's PAW files differs from our DFT code's in HSE06 by +0.002 eV (+0.4%), and in DD-RSH-CAM by −0.005 eV (−1.4%).", "DD-RSH-CAM's share of exact exchange comes from the electronic permittivity in r²SCAN, and wasn't made self-consistent. Fitted to the screening in the random-phase approximation on r²SCAN's bands, its inverse range is 1.50 Å⁻¹.", "The search can still miss a lower structure. In 91 settled defects of a random sample, twelve further random starting structures at each charge that they held lowered the least energy at some Fermi level by over 0.1 eV in 11, in r²SCAN's first supercell. The median of those falls was 0.4 eV (17% of the gap), and the largest 1.9 eV. Counting unstable charges too, 27 of 424 states fell by over 0.1 eV. This record's values include no such further random structures.", "To scale any error here, 0.1 eV is 19% of this crystal's gap in HSE06. The tests and other runs of ours that the methods' notes cite mostly used earlier builds of the programs."], "on r²SCAN": ["Aligned by the mean electrostatic potential, HSE06's valence-band top lies 0.21 eV below r²SCAN's, and its conduction-band bottom 0.16 eV above r²SCAN's, whose gap is 0.16 eV with the supercell's settings. Unless it is said below, a deep level stays put while those edges move, so its depth changes by that edge's shift.", "With r²SCAN, VASP also relaxed the states that are stable or nearly so in a larger supercell, of 162 atoms whose images lie 13.2 Å apart, and corrected them likewise. That changed their energies by +0.09 eV at +1, +0.08 eV at −1 and +0.03 eV at −3. In that cell they and the perfect crystal were last relaxed with four k-points in place of one, which by itself changed their energies by up to 0.01 eV, except that a state with a trapped or a widely spread carrier kept one, and takes that change from a state without it. The results include those changes, while the structures are the first cell's. Any other charge takes the change of the nearest one that was repeated. Counting from the valence-band top, the first cell alone gave (0/−1) not settled; (−1/−3) unsettled at 0.40 eV.", "The level (0/−1) isn't settled: at a charge of 0, no sure result came of the search for a distortion that traps its hole. The level (−1/−3) is where those two charges cross, but the charge −2 may be stable between them, since its hole might trap itself in so polar a crystal, and no distortion that would trap it was calculated. The charge of −1 may not be stable at all, since the state at a charge of −2 may lie lower. It isn't known whether the defect can turn positive.", "At a charge of −1, it has 4 Mo at 2.44 to 2.84 Å and 6 Si at 2.46 to 2.97 Å, where Si had 6 Si at 2.55 to 3.14 Å and 5 Mo at 2.57 to 2.67 Å (of which 1 Mo is now 3.06 Å away), and lies 0.3 Å off the site. At a charge of −3, it has 4 Mo at 2.37 to 2.84 Å and 4 Si at 2.48 to 2.69 Å, where Si had 5 Si at 2.55 to 2.67 Å and 5 Mo at 2.57 to 2.67 Å (of which 1 Mo is now 3.02 Å away and 1 Si is now 2.92 Å away), and lies 0.3 Å off the site.", "These further numbers aren't settled. States at a charge of 0 and −2 aren't counted, since a carrier might trap itself more deeply. If they are counted, then by r²SCAN's own states, at +1, 0, −1, −2 and −3, (0/−1) lies 0.14 eV inside the valence band, and the metastable (−2/−3) lies 0.19 eV below the conduction-band bottom. A carrier in a wide orbital is counted from its band edge there, and moves with it from r²SCAN to HSE06. The energy of so spread a hole depends on the cell. At its one k-point, the perfect crystal's highest filled level lies 0.34 eV below the valence-band top.", "The charge +1 would be stable if its energy weren't taken to move with the valence-band top from r²SCAN to HSE06. In our runs HSE06 gave about two thirds of such defects a positive charge, so any level near that band may be wrong, and +1 may be stable.", "These numbers aren't settled, and are only for information. With the Fermi level at the valence-band top, the formation energy came out at 5.82 eV or less at a charge of 0. A bound isn't a run's energy, but that of the next charge with a weakly bound carrier added.", "With the Fermi level at the valence-band top, the formation energy is 6.03 eV at a charge of +1. By these runs that charge is never stable, and in a larger cell the defect may not keep it.", "Cl₂ is taken as no richer than at 1000 K and 1 bar, and all else is at 0 K.", "The chemical potentials rest on energies at 0 K in r²SCAN, by our DFT code, of the elements, the host and any competing phases, each relaxed within its symmetry and searched for lower magnetic states in small cells. Those phases were picked from lists of known and predicted crystals by earlier calculations and learned potentials' estimates, so one may have been missed. Unmeasured cells that seem to be only the host with a little of the guest weren't counted.", "The potentials depend on a compound that is made of molecules, and is counted as a solid at 0 K. If it's a gas in a real growth, the defect's cost could differ by an eV or more."], "on HSE06": ["Our DFT code then relaxed the perfect cell and seven of the defect's structures in HSE06, on the same lattice. The perfect cell's atoms hardly moved. The valence-band top and the gap of 0.54 eV are HSE06's by our DFT code for the crystal's own cell, whose atoms were relaxed likewise, but on a k-mesh and with its symmetry kept. That hardly changed the gap.", "A charge of +1 isn't counted, since its last carriers may belong to the host, and stay near the defect only in so small a cell. But it may be a real state of the defect.", "At each structure's end our DFT code searched for a lower electronic state, with the net spin free. The atoms were held in that search, so it can miss a state that is lower only once they have moved. For the states that count it found none more than 0.03 eV lower.", "With r²SCAN, VASP also relaxed the states that are stable or nearly so in a larger supercell, of 162 atoms whose images lie 13.2 Å apart, and corrected them likewise. That changed their energies by +0.09 eV at +1, +0.08 eV at −1 and +0.03 eV at −3. In that cell they and the perfect crystal were last relaxed with four k-points in place of one, which by itself changed their energies by up to 0.01 eV, except that a state with a trapped or a widely spread carrier kept one, and takes that change from a state without it. HSE06 wasn't run in that cell, and its energies at those charges are given the same changes. Any other charge takes the change of the nearest one that was repeated.", "As the Fermi level rises through the gap, the defect's charge seems to go from +1 to −1, then −3. (+1/−1) isn't settled: at a charge of 0, no sure result came of the search for a distortion that traps its hole. Whatever that state's energy, the charges +1 and −1 cross 0.04 eV above the valence-band top and 0.50 eV below the conduction-band bottom, so the acceptor level is at least that deep. The charge of +1 may not be stable at all, since the state at a charge of 0 may lie lower. (−1/−3) isn't settled: at a charge of −2, its hole might trap itself in so polar a crystal, and no distortion that would trap it was calculated. Whatever that state's energy, the charges −1 and −3 cross 0.32 eV above the valence-band top and 0.22 eV below the conduction-band bottom. The charge of −1 may not be stable at all, since the state at a charge of −2 may lie lower.", "Counting from the valence-band top, the study from r²SCAN's energies, in the same gap, has (0/−1) not settled; (−1/−3) unsettled at 0.37 eV.", "At a charge of +1, it has 3 Mo at 2.38 to 2.57 Å and 6 Si at 2.55 to 2.89 Å, where Si had 5 Si at 2.55 to 2.67 Å and 5 Mo at 2.57 to 2.67 Å (of which 2 Mo are now 3.00 Å away), and lies 0.3 Å off the site. At a charge of −1, it has 4 Mo at 2.42 to 2.86 Å and 5 Si at 2.44 to 2.86 Å, where Si had 5 Si at 2.55 to 2.67 Å and 5 Mo at 2.57 to 2.67 Å (of which 1 Mo is now 3.10 Å away), and lies 0.3 Å off the site. At a charge of −3, it has 4 Mo at 2.35 to 2.86 Å and 4 Si at 2.47 to 2.68 Å, where Si had 5 Si at 2.55 to 2.67 Å and 5 Mo at 2.57 to 2.67 Å (of which 1 Mo is now 3.04 Å away and 1 Si is now 2.92 Å away), and lies 0.3 Å off the site.", "The defect's own relaxation in HSE06 gained 0.02 eV at +1, 0.02 eV at 0, 0.02 eV at −1 and 0.02 eV at −3.", "No sure result came of the search for a distortion that traps a hole at a charge of −1, so a lower state at a charge of 0 may have been missed.", "These further numbers aren't settled. A state at a charge of −2 isn't counted, since a carrier is held only weakly or loosely, and a distortion that wasn't calculated might trap it. If it is counted, then by HSE06's own states, at +1, 0, −1, −2 and −3, (0/−1) lies 0.02 eV inside the valence band, the metastable (−2/−3) lies 0.24 eV above the valence-band top and the uncounted state at a charge of −2 misses being stable by 0.07 eV."], "on DD-RSH-CAM": ["Our DFT code then relaxed the perfect cell and seven of the defect's structures in DD-RSH-CAM, on the same lattice. The perfect cell's atoms hardly moved. The valence-band top and the gap of 0.36 eV are DD-RSH-CAM's by our DFT code for the crystal's own cell, whose atoms were relaxed likewise, but on a k-mesh and with its symmetry kept. That hardly changed the gap. DD-RSH-CAM's share of exact exchange falls from 100% at short range to 4% at long range, which is the inverse of the crystal's electronic permittivity, and is half way between at 0.3 Å. Where a band edge is made of d levels whose shell isn't full, DD-RSH-CAM's gap can be far too wide: by 1 to 3 eV in the monoxides from MnO to NiO (Liu et al., 2020, J. Phys.: Condens. Matter 32, 015502). In our tests it is 0.7 eV too wide in TiO₂, whose shell is empty, and in LiCoO₂, whose cobalt has no moment, it is 6.5 eV where HSE06 gives 4.2.", "At each structure's end our DFT code searched for a lower electronic state, with the net spin free. The atoms were held in that search, so it can miss a state that is lower only once they have moved. For the states that count it found none more than 0.03 eV lower.", "With r²SCAN, VASP also relaxed the states that are stable or nearly so in a larger supercell, of 162 atoms whose images lie 13.2 Å apart, and corrected them likewise. That changed their energies by +0.09 eV at +1, +0.08 eV at −1 and +0.03 eV at −3. In that cell they and the perfect crystal were last relaxed with four k-points in place of one, which by itself changed their energies by up to 0.01 eV, except that a state with a trapped or a widely spread carrier kept one, and takes that change from a state without it. DD-RSH-CAM wasn't run in that cell, and its energies at those charges are given the same changes. Any other charge takes the change of the nearest one that was repeated.", "As the Fermi level rises through the gap, the defect's charge seems to go from 0 to −1, then −3. (0/−1) isn't settled: at a charge of 0, no sure result came of the search for a distortion that traps its hole. (−1/−3) isn't settled: at a charge of −2, its hole might trap itself in so polar a crystal, and no distortion that would trap it was calculated. Whatever that state's energy, the charges −1 and −3 cross 0.22 eV above the valence-band top and 0.14 eV below the conduction-band bottom. The charge of −1 may not be stable at all, since the state at a charge of −2 may lie lower. It isn't known whether the defect can turn positive.", "Counting from the valence-band top, the study from r²SCAN's energies, in HSE06's gap of 0.5 eV, has (0/−1) not settled; (−1/−3) unsettled at 0.37 eV.", "At a charge of −1, it has 4 Mo at 2.43 to 2.85 Å and 5 Si at 2.45 to 2.85 Å, where Si had 5 Si at 2.55 to 2.67 Å and 5 Mo at 2.57 to 2.67 Å (of which 1 Mo is now 3.07 Å away), and lies 0.3 Å off the site. At a charge of −3, it has 4 Mo at 2.36 to 2.84 Å and 4 Si at 2.47 to 2.67 Å, where Si had 5 Si at 2.55 to 2.67 Å and 5 Mo at 2.57 to 2.67 Å (of which 1 Mo is now 3.02 Å away and 1 Si is now 2.91 Å away), and lies 0.3 Å off the site.", "The defect's own relaxation in DD-RSH-CAM gained 0.01 eV at +1, 0.01 eV at 0, 0.01 eV at −1 and 0.01 eV at −3.", "These further numbers aren't settled. A state at a charge of −2 isn't counted, since a carrier is held only weakly or loosely, and a distortion that wasn't calculated might trap it. If it is counted, then by DD-RSH-CAM's own states, at +1, 0, −1, −2 and −3, (0/−1) lies 0.06 eV inside the valence band, the metastable (−2/−3) lies 0.17 eV above the valence-band top and the uncounted state at a charge of −2 misses being stable by 0.05 eV. The energy of so spread a hole depends on the cell. At its one k-point, the perfect crystal's highest filled level lies 0.36 eV below the valence-band top, and the hole gains up to 0.08 eV by exchange with itself."]}, "run_times": ["HSE06 single point, with a search for lower states, in our DFT code (72 atoms): 320 s on 8 vCPUs (AMD EPYC).", "HSE06 relaxation, with a search for lower states, in our DFT code, 8 runs (72 atoms): 173 to 1,541 s each on 8 vCPUs (AMD EPYC, Intel Xeon).", "HSE06 band edges of the host in our DFT code, 2 runs (9 atoms): 9 to 14 s each on 16 vCPUs (AMD EPYC, Intel Xeon).", "HSE06 relaxation of the host's own cell in our DFT code (9 atoms): 14 s on 8 vCPUs (AMD EPYC).", "DD-RSH-CAM single point, with a search for lower states, in our DFT code (72 atoms): 667 s on 8 vCPUs (Intel Xeon).", "DD-RSH-CAM relaxation, with a search for lower states, in our DFT code, 8 runs (72 atoms): 293 to 5,679 s each on 8 vCPUs (AMD EPYC, Intel Xeon).", "DD-RSH-CAM band edges of the host in our DFT code, 2 runs (9 atoms): 12 to 18 s each on 16 vCPUs (AMD EPYC, Intel Xeon).", "DD-RSH-CAM relaxation of the host's own cell in our DFT code (9 atoms): 30 s on 8 vCPUs (Intel Xeon).", "HSE06 single point of a reference in our DFT code, 2 runs (2 atoms): 5 to 7 s each on 8 vCPUs (AMD EPYC).", "r²SCAN single point, with a search for lower states, in our DFT code, 3 runs (72 atoms): 38 to 109 s each on 8 vCPUs (AMD EPYC, Intel Xeon).", "r²SCAN single point of a reference in our DFT code, 2 runs (2 atoms): 3 to 7 s each on 8 vCPUs (AMD EPYC, Intel Xeon)."]}